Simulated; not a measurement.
{"formula": "BiN3S4Cl4", "space_group": "P-1", "property": "effective masses", "method": {"name": "r²SCAN+rVV10 without spin–orbit coupling or phonons, as the bare bands' conductivity masses, averaged over each edge's carriers at 300 K", "program": "The DFT code and BoltzTraP2 26.3.1"}, "notes": ["A carrier's mass is the harmonic mean over directions.", "The distance to the next band is the least at one k-point, among the states within 0.1 eV of the edge.", "A density-of-states mass gives the effective density of states at 300 K, and can lie under the conductivity mass where a band isn't parabolic.", "Spin–orbit coupling on its heavy atoms can change the masses markedly.", "Values are capped at 50 mₑ. A heavier mass is only rough, and the interpolation's noise can make it far too light.", "Coordinates of k are in the reciprocal axes of the conventional cell."], "caution": "Some of these results are doubtful; see the notes after them.", "structure": {"cell": {"a": 7.429, "b": 9.281, "c": 9.211, "alpha": 67.52, "beta": 86.85, "gamma": 76.38}, "sites": [["Bi", "2i", 0.2447, 0.0386, 0.3819], ["N", "2i", 0.0522, 0.5745, 0.3254], ["N", "2i", 0.1081, 0.6921, 0.0176], ["N", "2i", 0.4142, 0.5677, 0.3139], ["S", "2i", 0.0274, 0.3549, 0.8492], ["S", "2i", 0.2438, 0.5334, 0.4139], ["S", "2i", 0.3045, 0.7121, 0.9594], ["S", "2i", 0.4985, 0.6325, 0.1482], ["Cl", "2i", 0.1178, 0.7825, 0.6155], ["Cl", "2i", 0.146, 0.9496, 0.1777], ["Cl", "2i", 0.3071, 0.3031, 0.1646], ["Cl", "2i", 0.4046, 0.1203, 0.6239]], "relaxed_in": "r²SCAN+rVV10", "starting_structure": "a measured one from the Crystallography Open Database"}, "values": {"electron_mass_mₑ": 10, "electron_masses_by_direction_mₑ": {"at 3° from a": 3.9, "at 11° from [011]": 34, "at 13° from [01−1]": "over 50"}, "electron_density_of_states_mass_mₑ": 8.7, "effective_density_of_conduction_states_at_300_K_per_cm3": 6.5e+20, "conduction_bottom_at": "zone-boundary point k = (0.5, 0, −0.5)", "distance_to_the_next_conduction_band_eV": 0.33, "hole_mass_mₑ": 7.8, "hole_masses_by_direction_mₑ": {"at 22° from a": 4.4, "at 16° from the normal to the ab plane": 9.6, "at 13° from [1−10]": 20}, "hole_density_of_states_mass_mₑ": 8.1, "effective_density_of_valence_states_at_300_K_per_cm3": 5.8e+20, "valence_top_at": "zone-boundary point k = (0, 0.5, 0.5)", "distance_to_the_next_valence_band_eV": 0.0}, "ground_state": {"method": "r²SCAN+rVV10", "program": "dft", "energy_above_hull_meV_per_atom": 232, "magnetic_order": "none"}, "notes_on_the_results": {"notes": ["Electrons, whose edge lies at the zone-boundary point k = (0.5, 0, −0.5): 3.88 mₑ at 3° from a, 33.9 at 11° from [011] and 76 at 13° from [01−1], with a harmonic mean of 9.98. Their density-of-states mass, with all bands and valleys, is 8.72 mₑ. At the edge's own wavevector, the next band lies 0.39 eV higher. Among the states within 0.1 eV of the edge, that vertical distance falls to about 0.33 eV.", "The remaining notes are on the crystal's structure and ground state.", "Spin–orbit coupling narrows the gap in r²SCAN+rVV10 little, if at all. In our tests on such compounds of Pb, Bi or Po, that gap was typically 20 to 30% narrower than HSE06's, which may itself be too wide."], "on_the_method": {"known_error": "We have no test on bands as narrow as its electrons' and holes', whose masses depend strongly on the functional, and whose real carriers often hop as small polarons."}}, "run_times": {"this_property": ["r²SCAN+rVV10 single point with band energies, 6 runs (24 atoms, 18 k-points): from 8 s (bands at 1 k-point) to 46 s (bands at 320 k-points) on 16 vCPUs (AMD EPYC), summing to 2.6 min.", "BoltzTraP2, band interpolation and Boltzmann transport (24 atoms, 7 bands, 385 irreducible k-points): 5 s on 4 vCPUs (AMD EPYC).", "Together these used 43 vCPU-minutes."]}}